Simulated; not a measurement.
{"formula": "RbAg2TcCl8", "space_group": "P-1", "property": "relaxed structure and formation energy", "method": {"name": "r²SCAN+rVV10", "program": "dft"}, "notes": ["DFT took every step of the relaxation. No distortion of lower symmetry was looked for, except any that an order of spins or orbitals brings, so the crystal may be unstable against one.", "The hull is built from a list of measured and predicted phases of these elements, in the same method. Most of those were relaxed by a learned potential and then loosely by DFT, which in a few left the potential's cell as it was.", "In our tests the cohesive energies of 22 transition metals missed by 0.4 eV per atom on average, and a compound carries its elements' errors in proportion.", "The density takes Tc's mass number as 98.", "A label such as Cl1 counts that element's sites, in the structure's order.", "The formation energy is relative to bcc Rb, fcc Ag, hcp Tc and Cl₂ molecules.", "Our list of phases has no other structure of this formula, so none was compared.", "Technetium has no stable isotope, so this crystal is radioactive.", "Without a U, r²SCAN+rVV10 can turn an insulating oxide or halide with moments into a metal.", "r²SCAN+rVV10 can give a metal moments that are too large, or that the real one lacks, and can choose the wrong order."], "caution": "Some of these results are doubtful; see the notes after them.", "values": {"formation_energy_eV_per_atom": -1.092, "energy_above_hull_meV_per_atom": 51, "cohesive_energy_eV_per_atom": 3.12, "band_gap_eV": 0.0, "states_at_fermi_level_per_eV_per_atom": 0.11, "unenhanced_sommerfeld_coefficient_mJ_per_K2_per_mol_of_atoms": 0.26, "density_g_per_cm3": 3.79, "volume_Å3_per_atom": 24.95, "magnetic_order": "antiferromagnetic", "kind_of_order_is_decided_in_this_method": true, "net_moment_μB_per_formula_unit": 0.0, "dimensions_of_bonding": 3, "is_polar": false, "nearest_neighbours_Å": {"Tc–Cl": 2.35, "Ag–Cl": 2.5, "Rb–Cl": 3.21}, "neighbours": {"Rb": "10 Cl at 3.21 to 3.61 Å [2 more Cl at 4.25 Å]", "Ag": "6 Cl at 2.50 to 3.08 Å [1 more Cl at 3.40 Å]", "Tc": "6 Cl (4 at 2.35 and 2 at 2.37 Å) [TcCl₆ octahedron]", "Cl1": "1 Tc at 2.35 Å, 2 Ag at 3.08 and 3.40 Å and 2 Rb at 3.49 and 3.51 Å", "Cl2": "1 Tc at 2.35 Å, 1 Ag at 2.87 Å (Tc–Cl–Ag 85°) and 1 Rb at 3.21 Å", "Cl3": "1 Tc at 2.37 Å and 2 Ag at 2.59 and 2.91 Å", "Cl4": "2 Ag at 2.50 and 2.53 Å (93° apart) and 2 Rb at 3.46 and 3.61 Å"}, "shortest_distances_of_other_pairs_Å": {"Ag–Tc": 3.56, "Ag–Ag": 3.67}, "lowest_mixture_of_other_formulas": [{"formula": "Rb2TcCl6", "space_group": "Fm-3m", "share_of_atoms": 0.375, "formation_energy_eV_per_atom": -1.752, "structure_is_from": "the Materials Project"}, {"formula": "Ag3Cl5", "space_group": "C2/m", "share_of_atoms": 0.267, "formation_energy_eV_per_atom": -0.621, "structure_is_by_analogy": true}, {"formula": "Ag2TcCl6", "space_group": "R-3", "share_of_atoms": 0.225, "formation_energy_eV_per_atom": -0.906, "structure_is_by_analogy": true}, {"formula": "AgTcCl6", "space_group": "Pc", "share_of_atoms": 0.133, "formation_energy_eV_per_atom": -0.876, "structure_is_from": "our own calculations"}], "energy_above_that_mixture_meV_per_atom": 51}, "structure": {"cell": {"a": 6.388, "b": 6.169, "c": 7.818, "alpha": 77.56, "beta": 85.49, "gamma": 85.59}, "sites": [["Rb", "1a", 0, 0, 0], ["Ag", "2i", 0.4762, 0.5288, 0.2294], ["Tc", "1g", 0, 0.5, 0.5], ["Cl", "2i", 0.0413, 0.5544, 0.784], ["Cl", "2i", 0.1811, 0.8204, 0.3801], ["Cl", "2i", 0.3246, 0.2838, 0.5183], ["Cl", "2i", 0.4906, 0.2151, 0.0654]], "relaxed_in": "r²SCAN+rVV10", "before_relaxation": {"source": "a calculated one from the Alexandria database", "space_group": "P-1", "cell": {"a": 6.317, "b": 6.82, "c": 8.768, "alpha": 73.45, "beta": 82.83, "gamma": 86.65}, "sites": [["Rb", "1a", 0, 0, 0], ["Ag", "2i", 0.4358, 0.4939, 0.2023], ["Tc", "1g", 0, 0.5, 0.5], ["Cl", "2i", 0.1225, 0.5028, 0.746], ["Cl", "2i", 0.2408, 0.7593, 0.3545], ["Cl", "2i", 0.2639, 0.2489, 0.469], ["Cl", "2i", 0.495, 0.2196, 0.0546]]}}, "notes_on_the_results": {"notes": ["The states at the Fermi level are averaged over about 0.1 eV. Its bands overlap so little that this average may be what gives it most of them, so they and the Sommerfeld coefficient are only rough.", "The crystal's relaxation moved far from the starting structure.", "Through its 6 Cl, Ag shares edges with 2 Ag and 2 Tc. Through its 6 Cl, Tc shares edges with 4 Ag. That count leaves out Rb.", "Any gap is under 0.05 eV, as the valence and conduction bands touch or nearly do. They are at most 0.04 eV apart."], "on_the_method": {"known_error": "On compounds with a large volume per atom in our tests, it missed measured formation enthalpies by 0.06 eV per atom and volumes by 1.7% on average. Its competing phases and elements may have used any of our builds. Put on one zero, their energies agreed within 0.13 meV per atom in nine of ten, but about one magnetic run in fifty ended in another state."}}, "run_times": {"relaxation_and_ground_state": ["The learned potential PET-MAD, first guess at the structure, which DFT may not use (12 atoms): 21 s on 4 vCPUs (AMD EPYC).", "r²SCAN+rVV10 single point, 51 runs: from 6 s (12 atoms, 96 k-points, spin-polarised, light settings) to 88 s (24 atoms, 160 k-points, spin-polarised) on 16 vCPUs, summing to 21 min.", "r²SCAN+rVV10 relaxation, 8 runs (spin-polarised): from 10 s (12 atoms, 48 k-points, 6 steps) to 4.3 min (24 atoms, 160 k-points, 5 steps) on 16 vCPUs, summing to 12 min.", "r²SCAN+rVV10 single point with band energies, 3 runs (24 atoms, 160 k-points, spin-polarised): from 38 s (bands at 59 k-points) to 82 s (bands at 15 k-points) on 16 vCPUs, summing to 2.9 min.", "Together these used 9.6 vCPU-hours."]}}